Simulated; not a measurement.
{"formula": "LiBH3", "space_group": "C2/m", "property": "relaxed structure and formation energy", "method": {"name": "r²SCAN", "program": "dft", "known_error": "On compounds other than oxides and halides in our tests, it missed measured formation enthalpies by 0.06 eV per atom and volumes by 1.6% on average. Its competing phases and elements may have used any of our builds. Put on one zero, their energies agreed within 0.13 meV per atom in nine of ten, but about one magnetic run in fifty ended in another state."}, "notes": ["A learned potential took the relaxation's first steps, and DFT finished it. No distortion of lower symmetry was looked for, except any that an order of spins or orbitals brings, so the crystal may be unstable against one.", "The hull is built from a list of measured and predicted phases of these elements, in the same method. Most of those were relaxed by a learned potential and then loosely by DFT, which in a few left the potential's cell as it was.", "The formation energy leaves out zero-point energy, which matters with so much hydrogen.", "A label such as H1 counts that element's sites, in the structure's order.", "The formation energy is relative to bcc Li, α-rhombohedral B and H₂ molecules.", "Our list of phases has no other structure of this formula, so none was compared.", "The gap in r²SCAN is typically 20 to 30% too narrow, by our tests."], "values": {"formation_energy_eV_per_atom": -0.373, "energy_above_hull_meV_per_atom": 10, "cohesive_energy_eV_per_atom": 3.33, "band_gap_eV": 5.54, "gap_is_direct": false, "least_direct_gap_eV": 5.85, "density_g_per_cm3": 0.95, "volume_Å3_per_atom": 7.25, "magnetic_order": "none", "dimensions_of_bonding": 3, "is_polar": false, "nearest_neighbours_Å": {"B–H": 1.23, "Li–H": 2.0}, "neighbours": {"Li": "9 H at 2.00 to 2.23 Å", "B": "3 H at 1.23 Å and 1 B at 1.76 Å", "H1": "1 B at 1.23 Å and 3 Li (1 at 2.00 and 2 at 2.23 Å)", "H2": "1 B at 1.23 Å and 3 Li (1 at 2.04, 1 at 2.14 and 1 at 2.22 Å)"}, "shortest_distances_of_other_pairs_Å": {"Li–B": 2.34, "Li–Li": 3.04}, "lowest_mixture_of_other_formulas": [{"formula": "LiBH4", "space_group": "Pnma", "share_of_atoms": 0.646, "formation_energy_eV_per_atom": -0.373, "structure_is_from": "the Materials Project"}, {"formula": "Li2B12H12", "space_group": "Pa-3", "share_of_atoms": 0.2, "formation_energy_eV_per_atom": -0.351}, {"formula": "LiH", "space_group": "Fm-3m", "share_of_atoms": 0.154, "formation_energy_eV_per_atom": -0.468, "structure_is_from": "the Materials Project"}], "energy_above_that_mixture_meV_per_atom": 10}, "structure": {"cell": {"a": 7.299, "b": 4.285, "c": 4.851, "beta": 106.98}, "sites": [["Li", "4i", 0.1977, 0, 0.2194], ["B", "4i", 0.0914, 0, 0.6645], ["H", "4i", 0.2562, 0, 0.6482], ["H", "8j", 0.0805, 0.2285, 0.8134]], "relaxed_in": "r²SCAN", "before_relaxation": {"source": "a calculated one from the Alexandria database", "space_group": "C2/m", "cell": {"a": 7.317, "b": 4.268, "c": 4.851, "beta": 107.14}, "sites": [["Li", "4i", 0.1979, 0, 0.2189], ["B", "4i", 0.0911, 0, 0.6653], ["H", "4i", 0.2569, 0, 0.6508], ["H", "8j", 0.0796, 0.2308, 0.8144]]}}, "notes_on_the_results": {"notes": ["Through its 9 H, Li shares a face with 1 Li, edges with 4 Li and 4 B, and corners with 6 Li and 1 B. Through its 3 H, B shares edges with 4 Li, and a corner with 1 Li.", "The relaxed crystal is itself among the listed phases, one from Alexandria.", "No moments survive from a start with parallel spins.", "The band gap is indirect, from the zone-boundary point k = (0, 0, 0.5) to a point near k = (0.29, 0.55, 0.06). The least direct gap lies at a point near k = (0, 0.2, 0.5). Here k is in the reciprocal axes of the conventional cell."]}, "run_times": {"relaxation_and_ground_state": ["The learned potential PET-MAD, first guess at the structure, which DFT may not use (10 atoms): 36 s on 4 vCPUs (AMD EPYC).", "r²SCAN single point (10 atoms, 135 k-points, spin-polarised): 14 s on 4 vCPUs (Intel Xeon).", "r²SCAN relaxation (10 atoms, 135 k-points, 9 steps): 15 s on 4 vCPUs (Intel Xeon).", "r²SCAN relaxation (10 atoms, 567 k-points, 2 steps): 6 s on 16 vCPUs (AMD EPYC).", "r²SCAN single point with band energies, 3 runs (10 atoms, 144 k-points): from 8 s (bands at 52 k-points) to 13 s (bands at 218 k-points) on 4 vCPUs (Intel Xeon), summing to 31 s.", "Together these used 8.0 vCPU-minutes."]}}